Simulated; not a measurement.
{"series": "Exchange of X in RuX2 with NH3, in the gas", "what_changes": "the ligand X", "about": "These values are gathered from the members' own records, and the series may have further members that aren't given here. A pair of members is compared in the methods that have both. The methods disagree on it if two put it in opposite orders, each by more than any stated margin, and it's otherwise too close to tell if one is within that margin. Signs are counted likewise. A percentage is null where the mean size is within the margin. Agreement between methods doesn't show that they're right.", "quantities": [{"quantity": "the reaction's enthalpy at 298 K, in kJ/mol", "methods_and_checks": ["Single points, in Gaussian bases, on PBE0-D3(BJ) structures, with shared vibrational and spin–orbit terms. CCSD(T) is in a triple-zeta basis, with MP2's correction to quadruple zeta. A member may never have been made. The check that follows covers only the members that are marked as within it. On 30 measured exchange enthalpies (nearly all the mean, per ligand, of replacing all of a centre's halides, methyls or hydrides with HF or water), ωB97M-V is off by a mean of 5 kJ/mol (11%), and passes the marks that were set beforehand."], "members": [{"member": "RuCp2 (X = Cp)", "ωB97M-V": 300.1, "PBE0-D3(BJ)": 298.2, "r²SCAN-D4": 289.0, "ωB97M(2)": 325.3, "CCSD(T)": 308.6}, {"member": "Ru(EtCp)2 (X = EtCp, ethylcyclopentadienyl)", "ωB97M-V": 299.2, "PBE0-D3(BJ)": 294.6, "r²SCAN-D4": 282.9, "ωB97M(2)": 324.0, "CCSD(T)": 308.0}, {"member": "Ru(dmpd)2 (X = dmpd, 2,4-dimethylpentadienyl)", "ωB97M-V": 172.5, "PBE0-D3(BJ)": 165.8, "r²SCAN-D4": 161.1, "ωB97M(2)": 203.4, "CCSD(T)": 185.2}], "agreement": {"margin": 4.0, "all methods": {"on_each_member's_sign": {"agree": 3, "disagree": 0}, "on_each_pair's_order": {"agree": 2, "disagree": 0, "too_close_to_tell": 1}}, "PBE0-D3(BJ) against ωB97M-V": {"on_each_member's_sign": {"agree": 3, "disagree": 0}, "on_each_pair's_order": {"agree": 2, "disagree": 0, "too_close_to_tell": 1}, "mean_difference": -4.4, "mean_absolute_difference_as_percent_of_the_mean_size": 1.7, "mean_absolute_difference_in_changes_between_members_as_percent_of_their_mean_size": 3.8}, "r²SCAN-D4 against ωB97M-V": {"on_each_member's_sign": {"agree": 3, "disagree": 0}, "on_each_pair's_order": {"agree": 2, "disagree": 0, "too_close_to_tell": 1}, "mean_difference": -12.9, "mean_absolute_difference_as_percent_of_the_mean_size": 5.0, "mean_absolute_difference_in_changes_between_members_as_percent_of_their_mean_size": 4.1}, "ωB97M(2) against ωB97M-V": {"on_each_member's_sign": {"agree": 3, "disagree": 0}, "on_each_pair's_order": {"agree": 2, "disagree": 0, "too_close_to_tell": 1}, "mean_difference": 27.0, "mean_absolute_difference_as_percent_of_the_mean_size": 10.5, "mean_absolute_difference_in_changes_between_members_as_percent_of_their_mean_size": 4.8}, "CCSD(T) against ωB97M-V": {"on_each_member's_sign": {"agree": 3, "disagree": 0}, "on_each_pair's_order": {"agree": 2, "disagree": 0, "too_close_to_tell": 1}, "mean_difference": 10.0, "mean_absolute_difference_as_percent_of_the_mean_size": 3.9, "mean_absolute_difference_in_changes_between_members_as_percent_of_their_mean_size": 3.3}}}, {"quantity": "the saddle point's enthalpy over the separate reactants at 298 K, in kJ/mol", "methods_and_checks": ["Single points, in Gaussian bases, on PBE0-D3(BJ) structures, with shared vibrational and spin–orbit terms. CCSD(T) is in a triple-zeta basis, with MP2's correction to quadruple zeta. A member may never have been made. The check that follows covers only the members that are marked as within it. A check on 9 measured activation energies (of β-hydride elimination from alkyls of B, Al and Ga, and of the decay of SiH4, Si2H6 and GeH4) missed its marks, as only 5 gave a saddle in PBE0. With ωB97M-V added for such saddles, 9 of the same cases give one, and ωB97M-V is off by a mean of 10 kJ/mol (6.3%), and most on Si2H6, whose saddle lies under its products. Its changes between like molecules are 83% off, and too few are clear for a verdict. Any complex of the two reactants isn't calculated here. Where a Lewis acid meets a base such as NH3 or H2O, the barrier from their complex can be higher by 100 kJ/mol or more."], "members": [{"member": "RuCp2 (X = Cp)", "note": "In enthalpy the saddle lies below the separate products, so parting those takes more than this barrier.", "ωB97M-V": 244.1, "PBE0-D3(BJ)": 219.0, "r²SCAN-D4": 195.1, "ωB97M(2)": 241.5, "CCSD(T)": 235.1}, {"member": "Ru(EtCp)2 (X = EtCp, ethylcyclopentadienyl)", "note": "In enthalpy the saddle lies below the separate products, so parting those takes more than this barrier.", "ωB97M-V": 239.1, "PBE0-D3(BJ)": 215.0, "r²SCAN-D4": 190.5, "ωB97M(2)": 235.8, "CCSD(T)": 230.2}, {"member": "Ru(dmpd)2 (X = dmpd, 2,4-dimethylpentadienyl)", "note": "In enthalpy the saddle lies below the separate products, so parting those takes more than this barrier.", "ωB97M-V": 87.2, "PBE0-D3(BJ)": 62.5, "r²SCAN-D4": 43.8, "ωB97M(2)": 83.3, "CCSD(T)": 81.4}], "agreement": {"margin": 4.0, "all methods": {"on_each_member's_sign": {"agree": 3, "disagree": 0}, "on_each_pair's_order": {"agree": 2, "disagree": 0, "too_close_to_tell": 1}}, "PBE0-D3(BJ) against ωB97M-V": {"on_each_member's_sign": {"agree": 3, "disagree": 0}, "on_each_pair's_order": {"agree": 2, "disagree": 0, "too_close_to_tell": 1}, "mean_difference": -24.6, "mean_absolute_difference_as_percent_of_the_mean_size": 13.0, "mean_absolute_difference_in_changes_between_members_as_percent_of_their_mean_size": 0.6}, "r²SCAN-D4 against ωB97M-V": {"on_each_member's_sign": {"agree": 3, "disagree": 0}, "on_each_pair's_order": {"agree": 3, "disagree": 0}, "mean_difference": -47.0, "mean_absolute_difference_as_percent_of_the_mean_size": 24.7, "mean_absolute_difference_in_changes_between_members_as_percent_of_their_mean_size": 3.6}, "ωB97M(2) against ωB97M-V": {"on_each_member's_sign": {"agree": 3, "disagree": 0}, "on_each_pair's_order": {"agree": 3, "disagree": 0}, "mean_difference": -3.27, "mean_absolute_difference_as_percent_of_the_mean_size": 1.7, "mean_absolute_difference_in_changes_between_members_as_percent_of_their_mean_size": 0.8}, "CCSD(T) against ωB97M-V": {"on_each_member's_sign": {"agree": 3, "disagree": 0}, "on_each_pair's_order": {"agree": 3, "disagree": 0}, "mean_difference": -7.9, "mean_absolute_difference_as_percent_of_the_mean_size": 4.2, "mean_absolute_difference_in_changes_between_members_as_percent_of_their_mean_size": 2.0}}}]}